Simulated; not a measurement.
{"formula": "Na4ZnFeO6", "space_group": "C2", "property": "effective masses", "method": {"name": "r²SCAN+U without spin–orbit coupling or phonons, as the bare bands' conductivity masses, averaged over each edge's carriers at 300 K", "program": "The DFT code and BoltzTraP2 26.3.1"}, "notes": ["A carrier's mass is the harmonic mean over directions.", "The distance to the next band is the least at one k-point, among the states within 0.1 eV of the edge.", "The masses are averaged over magnetic domains.", "The moments are held in their order, which a real crystal may have lost at 300 K. Another order, even of nearly the same energy, can halve or double a heavy mass.", "Values are capped at 50 mₑ. A heavier mass is only rough, and the interpolation's noise can make it far too light.", "These masses can depend strongly on the U, and with the same U two codes differed by a quarter in one of our tests. Real carriers in such a crystal may hop as small polarons, which are left out.", "The remaining notes are on the crystal's structure and ground state.", "In our tests on oxides, the gap in r²SCAN with a U missed measured ones by 0.5 eV on average, and was about as often too wide as too narrow.", "r²SCAN+U can choose the wrong magnetic order, or give one to a crystal that really has none."], "caution": "Some of these results are doubtful; see the notes after them.", "structure": {"cell": {"a": 5.383, "b": 9.113, "c": 5.616, "beta": 110.14}, "sites": [["Na", "2a", 0, 0, 0], ["Na", "2a", 0, 0.318, 0], ["Na", "2a", 0, 0.659, 0], ["Na", "2b", 0, 0.1576, 0.5], ["Zn", "2b", 0, 0.8231, 0.5], ["Fe", "2b", 0, 0.4856, 0.5], ["O", "4c", 0.1909, 0.647, 0.7032], ["O", "4c", 0.229, 0.4746, 0.3057], ["O", "4c", 0.2278, 0.3528, 0.7118]], "relaxed_in": "r²SCAN+U (U = 2.5 eV on Fe)", "starting_structure": "a calculated one from the Open Quantum Materials Database"}, "values": {"electron_mass_mₑ": 20, "electron_masses_by_direction_mₑ": {"along b": 11, "at 13° from [101]": 22, "at 15° from [10−1]": "over 50"}, "electron_density_of_states_mass_mₑ": 15, "effective_density_of_conduction_states_at_300_K_per_cm3": 1.5e+21, "distance_to_the_next_conduction_band_of_its_spin_eV": 1.01, "hole_mass_mₑ": 29, "hole_masses_by_direction_mₑ": {"at 8° from a": 15, "at 8° from the normal to the ab plane": 45, "along b": "over 50"}, "hole_density_of_states_mass_mₑ": 20, "effective_density_of_valence_states_at_300_K_per_cm3": 2.3e+21, "distance_to_the_next_valence_band_of_its_spin_eV": 0.1}, "ground_state": {"method": "r²SCAN+U", "program": "dft", "energy_above_hull_meV_per_atom": 52, "magnetic_order": "antiferromagnetic"}, "notes_on_the_results": {"notes": ["Electrons: 11.2 mₑ along b, 21.5 at 13° from [101] and 57 at 15° from [10−1], with a harmonic mean of 19.6. Their density-of-states mass, with all bands and valleys, is 15.3 mₑ. At the edge's own wavevector, the next band of its spin lies 1.10 eV higher. Among the states within 0.1 eV of the edge, that vertical distance falls to about 1.01 eV.", "Holes: 14.8 mₑ at 8° from a, 44.8 at 8° from the normal to the ab plane and 76 along b, with a harmonic mean of 29.1. Their density-of-states mass, with all bands and valleys, is 20.1 mₑ. At the edge's own wavevector, the next band of its spin lies 0.15 eV lower. Among the states within 0.1 eV of the edge, that vertical distance falls to about 0.10 eV.", "The gap of these bands, 0.32 eV, is well under HSE06's, 1.10, but HSE06 can overstate the gaps of such compounds, so either may be the nearer.", "The real crystal may be a metal, without these band edges.", "The magnetic cell is twice as large as the crystal's primitive cell. That folds the bands, so the next band can be the same one, brought from another wavevector.", "The remaining notes are on the crystal's structure and ground state.", "In its magnetic order, a distortion strains the crystal by up to 0.4% and shifts atoms by up to 0.02 Å, which is averaged out in the structure that is given."], "on_the_method": {"known_error": "We have no test on magnets or on bands as narrow as its electrons' and holes', whose masses depend strongly on the functional and the U, and whose real carriers often hop as small polarons."}}, "run_times": {"this_property": ["r²SCAN+U single point with band energies, 4 runs (24 atoms, 144 k-points, spin-polarised): from 43 s (bands at 114 k-points) to 86 s (bands at 320 k-points) on 16 vCPUs (AMD EPYC), summing to 4.8 min.", "BoltzTraP2, band interpolation and Boltzmann transport (24 atoms, 12 bands, 382 irreducible k-points): 6 s on 4 vCPUs (AMD EPYC).", "Together these used 77 vCPU-minutes."]}}